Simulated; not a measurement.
{"film": "porous organosilicate glass (SiCOH) with two methyl groups to three Si", "guest": "Pb", "charge": "+1", "method": "Plane-wave PAW DFT in our DFT code, at Γ, in fixed periodic cells with one added atom of the guest. Many starts were proposed by a learned potential, and r²SCAN found every structure here, with a cutoff of 330 eV, coarse grids and a held total spin. Energies are single points at those structures, with a free spin and the program's search for lower electronic states, in r²SCAN, r²SCAN+rVV10 and PBEsol at 570 eV, and in HSE06 and DD-PBE0 at 510 eV. (The cutoffs are smooth, and the program's warnings quote their upper ends, 10% higher.) Another method may prefer another site, spin or path than r²SCAN's. DD-PBE0 is PBE0 with 1/ε∞ of exact exchange, here 0.54. A full shell with a wide gap was tested for a magnetic state only in r²SCAN. There is no spin–orbit coupling, and no thermal or zero-point term. A cell's highest filled and lowest empty Kohn–Sham levels are given where they lie at the guest, shifted for its images, which can put them outside the gap.", "cells": "The film is modelled by 5 periodic cells, with no surface, which were chosen from 12 for a low energy and a wide gap. Each was built from chosen groups, with no dangling bond, by Wooten, Winer and Weaire's bond switching on our own rough springs, at a chosen 1.12 g/cm³ and around a pore about 1 nm wide, so its chemistry is assumed, and a deposited film has more defects. The learned potential PET-MAD-S 1.6 then relaxed each, with or without a brief anneal, and kept whichever of 50 or more local disturbances lowered it, and r²SCAN+rVV10 relaxed it to zero stress. This record uses 3 of them.", "check_against_measurements": "This film and charge haven't been checked. In the method's main check, which it missed, singly charged ions' barriers in SiO₂ and As₂Se₃ were about a quarter too low. Six looser comparisons were from 56% too low to 31% too high, and four disputed or doubtful measurements were missed by factors of 2 to 9.", "known_errors": "Cells' barriers scatter by a median 21% of their mean. A missed chain leaves a barrier too high, and a missed site too low. Searched twice as hard from another seed, 11 barriers under 2.8 eV moved by a mean of 7% (37% at worst). Higher ones are usually too high: 11 moved by a mean of 12% (39% at worst), mostly downwards. The RPA, at r²SCAN's structures, differed from 113 full shells' barriers by a mean of 4%, and VASP's r²SCAN from 14 barriers by 1%. In cells four times as large, 9 barriers at charge +1 moved by a mean of 1.4%, and 3 other saddles weren't found again. Real films have rarer and deeper traps, and other defects, than a few small cells do.", "film_alone": {"atoms_in_a_cell": {"Si": 27, "C": 18, "O": 45, "H": 54}, "density_g_per_cm3": 1.29, "r²SCAN_permittivity_at_Γ_as_a_median_of_three_cells": {"static": 2.59, "optical": 1.85}, "gap_at_Γ_eV": {"r²SCAN": 6.39, "r²SCAN+rVV10": 6.26, "PBEsol": 5.65, "HSE06": 7.02, "DD-PBE0": 10.24}}, "definitions": "A cell's barrier is the highest top on the lowest chain of hops found that takes the guest from its lowest site to a site at least 10 Å away, and counts from the lowest site. The search, in r²SCAN, pulled the guest from the low sites in many directions, ran elastic bands between some of them, converged the saddles that mattered, and relaxed to both sides of each. The other methods were run only at the first site and r²SCAN's one or two highest tops, so they can miss their own highest. It's that atom's own barrier, with no field and no other defect. The charge is the whole cell's, and the barrier has no correction for its images. The film's strain energy is that of its atoms as they stand, with the guest taken away, over the untouched film. Its lasting change compares the last site with the first, each emptied and relaxed. Two of the film's atoms count as bonded up to 0.33 Å over their covalent radii's sum, unless both are Si, Ge, B or P and they share two or more N, O or C neighbours. A bond is listed as broken or made only if their distance also changes by over 0.5 Å, and a metal's contacts with metals, Si or Ge aren't listed.", "this_charge's_mean_energy_over_the_stablest_at_mid-gap_eV": {"r²SCAN": 0.0, "HSE06": 0.0}, "mean_barrier_eV": {"r²SCAN": 0.76, "r²SCAN+rVV10": 0.78, "PBEsol": 0.7, "HSE06": 0.76, "DD-PBE0": 0.8}, "methods_spread_percent_of_r²SCAN's": 13, "methods_agree_on_the_cells'_order": false, "rates": {"about": "log₁₀ of the rate a second of such a move, from each method's mean barrier, with an assumed prefactor of 10¹³ a second, no field, and the film and the charge unchanged. An error of 0.2 eV is 1.5 powers of ten at 400 °C.", "100 °C": {"r²SCAN": 2.7, "r²SCAN+rVV10": 2.5, "PBEsol": 3.5, "HSE06": 2.7, "DD-PBE0": 2.2, "r²SCAN's_slowest_and_fastest_cells": [1.3, 3.4]}, "400 °C": {"r²SCAN": 7.3, "r²SCAN+rVV10": 7.2, "PBEsol": 7.8, "HSE06": 7.3, "DD-PBE0": 7.0, "r²SCAN's_slowest_and_fastest_cells": [6.5, 7.7]}}, "by_cell": {"cell 1": {"search": "237 pulls and 7 bands met 112 sites and 17 converged saddles, in 10,187 force calls, of which the last 4,004 gained little or nothing.", "barrier_eV": {"r²SCAN": 0.71, "r²SCAN+rVV10": 0.77, "PBEsol": 0.67, "HSE06": 0.63, "DD-PBE0": 0.72}, "r²SCAN": {"lowest_site": {"film's_bonds_changed": "none", "neighbours_Å": "O 2.61, O 2.70", "guest's_Bader_charge_e": 0.86, "cell's_moment_μB": 1.0, "guest's_Hirshfeld_moment_μB": 0.76, "highest_filled_level": {"over_the_film's_valence_edge_eV": 2.12, "share_on_the_guest": 0.66}, "lowest_empty_level": {"over_the_film's_valence_edge_eV": 3.84, "share_on_the_guest": 0.61}, "film's_strain_energy_eV": 0.52, "atoms_within_3.6_Å_of_the_guest_xyz": "O 0.53 2.55 -0.15; O -0.10 0.91 2.54; O 0.86 -0.65 -2.57; O 0.17 -1.63 2.41; O 2.16 1.43 -1.80; H 3.06 -1.35 -0.52; Si 0.64 -0.36 3.31; Si 2.39 -0.02 -2.48; O -1.51 2.79 1.45; Si 1.90 2.84 -1.07; H 2.81 -0.03 2.22"}, "highest_top": {"distance_from_the_lowest_site_Å": 5.5, "film's_bonds_changed_since_then": "none", "neighbours_Å": "O 2.55, O 2.69", "guest's_Bader_charge_e": 0.84, "cell's_moment_μB": 1.0, "guest's_Hirshfeld_moment_μB": 0.77, "highest_filled_level": {"over_the_film's_valence_edge_eV": 1.8, "share_on_the_guest": 0.66}, "lowest_empty_level": {"over_the_film's_valence_edge_eV": 3.14, "share_on_the_guest": 0.59}, "film's_strain_energy_eV": 0.65, "atoms_within_3.6_Å_of_the_guest_xyz": "O 2.02 -0.16 -1.55; O -0.03 -1.30 -2.35; O 2.39 0.65 1.89; H 1.17 -2.93 -0.17; Si 1.59 -1.62 -2.22; H -2.85 -0.82 -1.19; H -0.16 -0.76 3.17; H -2.26 -2.32 -0.43; O 1.23 2.82 1.26; Si 2.63 1.37 -1.79; C -2.62 -1.88 -1.36; O 1.40 2.30 -2.25"}, "hops": [{"top_eV": 0.4, "neighbours_at_the_top_Å": "O 2.52, O 2.72", "next_site_eV": 0.21, "neighbours_there_Å": "O 2.56, O 2.72", "guest_moves_Å": 3.0, "film's_largest_move_Å": 2.5, "lesser_sites_passed": 1}, {"top_eV": 0.44, "top_is": "the highest point of a pull or a band, as no saddle converged", "neighbours_at_the_top_Å": "O 2.54, O 2.54", "next_site_eV": 0.28, "neighbours_there_Å": "O 2.61, O 2.64, O 2.69", "guest_moves_Å": 2.8, "film's_largest_move_Å": 1.7}, {"top_eV": 0.65, "neighbours_at_the_top_Å": "O 2.56, O 2.57, O 2.60", "next_site_eV": 0.51, "neighbours_there_Å": "O 2.51, O 2.52", "guest_moves_Å": 2.6, "film's_largest_move_Å": 1.2}, {"top_eV": 0.71, "neighbours_at_the_top_Å": "O 2.55, O 2.69", "next_site_eV": 0.44, "neighbours_there_Å": "O 2.58, O 2.58, O 2.68", "guest_moves_Å": 3.2, "film's_largest_move_Å": 1.8, "lesser_sites_passed": 1}, {"top_eV": 0.55, "top_is": "the highest point of a pull or a band, as no saddle converged", "neighbours_at_the_top_Å": "O 2.57", "next_site_eV": 0.3, "neighbours_there_Å": "O 2.60, O 2.68, O 2.69", "guest_moves_Å": 3.6, "film's_largest_move_Å": 2.0, "lesser_sites_passed": 1}, {"top_eV": 0.39, "top_is": "the highest point of a pull or a band, as no saddle converged", "neighbours_at_the_top_Å": "O 2.64, O 2.67", "next_site_eV": 0.28, "neighbours_there_Å": "O 2.64, O 2.68", "guest_moves_Å": 0.5, "film's_largest_move_Å": 1.6}], "film's_bonds_changed_at_the_end": "none", "lasting_change_in_the_film_eV": -0.04}}, "cell 2": {"search": "127 pulls and 3 bands met 66 sites and 16 converged saddles, in 5,541 force calls, of which the last 4,139 gained little or nothing.", "barrier_eV": {"r²SCAN": 0.87, "r²SCAN+rVV10": 0.91, "PBEsol": 0.78, "HSE06": 0.79, "DD-PBE0": 0.82}, "r²SCAN": {"lowest_site": {"film's_bonds_changed": "none", "neighbours_Å": "O 2.57, O 2.64, O 2.71", "guest's_Bader_charge_e": 0.82, "cell's_moment_μB": 1.0, "guest's_Hirshfeld_moment_μB": 0.84, "highest_filled_level": {"over_the_film's_valence_edge_eV": 1.83, "share_on_the_guest": 0.77}, "lowest_empty_level": {"over_the_film's_valence_edge_eV": 3.53, "share_on_the_guest": 0.57}, "film's_strain_energy_eV": 0.48, "atoms_within_3.6_Å_of_the_guest_xyz": "O -0.61 -2.45 0.49; O 2.63 0.29 0.03; O 1.71 -1.78 1.11; O -2.65 -1.04 -0.01; H 1.15 2.72 -1.33; Si 0.73 -3.07 1.23; Si -2.22 -2.59 0.20; Si 3.17 -1.06 0.82; H -2.59 1.52 -1.72"}, "highest_top": {"distance_from_the_lowest_site_Å": 8.6, "film's_bonds_changed_since_then": "none", "neighbours_Å": "O 2.47, O 2.57", "guest's_Bader_charge_e": 0.82, "cell's_moment_μB": 1.0, "guest's_Hirshfeld_moment_μB": 0.8, "highest_filled_level": {"over_the_film's_valence_edge_eV": 1.7, "share_on_the_guest": 0.69}, "lowest_empty_level": {"over_the_film's_valence_edge_eV": 2.84, "share_on_the_guest": 0.57}, "film's_strain_energy_eV": 0.71, "atoms_within_3.6_Å_of_the_guest_xyz": "O -1.06 1.97 -1.05; O 1.31 1.46 -1.66; H 0.99 -1.01 -2.39; H -2.42 0.87 1.47; H 3.15 -0.44 -0.04; Si -0.02 2.18 -2.33; H 2.98 1.05 0.93; H 0.84 -2.67 -1.76; Si -1.70 2.87 0.20; C 3.42 0.62 0.02; O -0.50 3.25 1.20; C 1.04 -2.07 -2.65; C -2.90 1.75 1.04"}, "hops": [{"top_eV": 0.33, "neighbours_at_the_top_Å": "O 2.42", "next_site_eV": 0.09, "neighbours_there_Å": "O 2.58", "guest_moves_Å": 4.1, "film's_largest_move_Å": 0.7, "lesser_sites_passed": 3}, {"top_eV": 0.5, "neighbours_at_the_top_Å": "O 2.49", "next_site_eV": 0.19, "neighbours_there_Å": "O 2.51, O 2.59", "guest_moves_Å": 5.6, "film's_largest_move_Å": 0.6, "lesser_sites_passed": 5}, {"top_eV": 0.59, "neighbours_at_the_top_Å": "O 2.49", "next_site_eV": 0.32, "neighbours_there_Å": "O 2.49, O 2.54", "guest_moves_Å": 2.4, "film's_largest_move_Å": 1.9}, {"top_eV": 0.5, "neighbours_at_the_top_Å": "O 2.50", "next_site_eV": 0.2, "neighbours_there_Å": "O 2.45, O 2.64", "guest_moves_Å": 2.6, "film's_largest_move_Å": 1.0}, {"top_eV": 0.69, "neighbours_at_the_top_Å": "O 2.44", "next_site_eV": 0.54, "neighbours_there_Å": "O 2.45, O 2.54", "guest_moves_Å": 3.2, "film's_largest_move_Å": 1.9, "lesser_sites_passed": 1}, {"top_eV": 0.87, "neighbours_at_the_top_Å": "O 2.47, O 2.57", "next_site_eV": 0.19, "neighbours_there_Å": "O 2.52, O 2.68, O 2.71", "guest_moves_Å": 4.9, "film's_largest_move_Å": 2.0, "lesser_sites_passed": 1}], "film's_bonds_changed_at_the_end": "none", "lasting_change_in_the_film_eV": 0.0}}, "cell 3": {"search": "99 pulls and 1 bands met 55 sites and 10 converged saddles, in 4,424 force calls, of which the last 3,812 gained little or nothing.", "barrier_eV": {"r²SCAN": 0.72, "r²SCAN+rVV10": 0.65, "PBEsol": 0.64, "HSE06": 0.87, "DD-PBE0": 0.87}, "r²SCAN": {"lowest_site": {"film's_bonds_changed": "none", "neighbours_Å": "O 2.51, O 2.54", "guest's_Bader_charge_e": 0.83, "cell's_moment_μB": 1.0, "guest's_Hirshfeld_moment_μB": 0.83, "highest_filled_level": {"over_the_film's_valence_edge_eV": 1.73, "share_on_the_guest": 0.73}, "lowest_empty_level": {"over_the_film's_valence_edge_eV": 3.49, "share_on_the_guest": 0.61}, "film's_strain_energy_eV": 0.51, "atoms_within_3.6_Å_of_the_guest_xyz": "O -0.55 2.29 -0.87; O -0.67 1.88 1.57; O 0.55 0.91 -2.72; O -0.28 -0.02 3.21; H 0.70 -2.10 -2.35; H 3.24 0.19 0.39; Si -0.76 3.16 0.52; Si 0.08 2.45 -2.40; H 2.33 -1.40 -2.22; Si -0.88 1.48 3.15"}, "highest_top": {"distance_from_the_lowest_site_Å": 6.6, "film's_bonds_changed_since_then": "none", "neighbours_Å": "O 2.65", "guest's_Bader_charge_e": 0.85, "cell's_moment_μB": 1.0, "guest's_Hirshfeld_moment_μB": 0.75, "highest_filled_level": {"over_the_film's_valence_edge_eV": 2.32, "share_on_the_guest": 0.63}, "lowest_empty_level": {"over_the_film's_valence_edge_eV": 3.12, "share_on_the_guest": 0.57}, "film's_strain_energy_eV": 0.54, "atoms_within_3.6_Å_of_the_guest_xyz": "O -0.32 2.27 -1.33; O -0.65 -1.21 2.35; H -2.12 -1.81 -0.39; O 2.27 1.22 1.36; H -2.97 -0.47 0.45; H 1.20 -0.06 -2.86; O -1.83 2.41 0.80; H -1.61 0.46 -2.71; C -2.75 -1.54 0.47; O 2.27 2.05 -1.07; O -0.59 1.34 2.92; Si 1.11 2.30 -2.17; Si -0.11 -0.11 3.45; Si -1.61 3.10 -0.66; Si -2.02 -2.08 2.07"}, "hops": [{"top_eV": 0.5, "top_is": "the highest point of a pull or a band, as no saddle converged", "neighbours_at_the_top_Å": "O 2.46", "next_site_eV": 0.03, "neighbours_there_Å": "O 2.49, O 2.65, O 2.66", "guest_moves_Å": 5.1, "film's_largest_move_Å": 0.7}, {"top_eV": 0.43, "neighbours_at_the_top_Å": "O 2.55, O 2.55", "next_site_eV": 0.33, "neighbours_there_Å": "O 2.51", "guest_moves_Å": 2.6, "film's_largest_move_Å": 1.8}, {"top_eV": 0.72, "top_is": "the highest point of a pull or a band, as no saddle converged", "neighbours_at_the_top_Å": "O 2.65", "next_site_eV": 0.44, "neighbours_there_Å": "O 2.50, O 2.54", "guest_moves_Å": 1.9, "film's_largest_move_Å": 2.0}, {"top_eV": 0.7, "neighbours_at_the_top_Å": "O 2.59, O 2.66", "next_site_eV": 0.63, "neighbours_there_Å": "O 2.58", "guest_moves_Å": 3.0, "film's_largest_move_Å": 1.4, "lesser_sites_passed": 1}], "film's_bonds_changed_at_the_end": "none", "lasting_change_in_the_film_eV": 0.0}}}, "doubts": ["Some of these results are doubtful; see the notes after them."], "notes_on_the_results": {"doubts": ["The highest top in cell 3 is the highest point of a pull or a band, as no saddle converged, so it's rough, and more often too high than too low."]}, "run_times": ["further relaxations at one charge, in r²SCAN at the searches' cutoff, in our DFT code, 3 runs (145 atoms): 128 to 151 s each on one H100.", "a stretch of the search for hops, in r²SCAN at the searches' cutoff, in our DFT code, 3 runs (145 atoms): 1,268 to 2,419 s each on one H100.", "single points in r²SCAN, with the search for lower states, in our DFT code, 10 runs (144 to 145 atoms): 76 to 3,761 s each on 8 vCPUs (AMD EPYC, Intel Xeon).", "single points in r²SCAN, then r²SCAN+rVV10, then PBEsol, with the search for lower states, in our DFT code, 9 runs (145 atoms): 245 to 636 s each on 8 vCPUs (AMD EPYC, AMD EPYC 9755, Intel Xeon).", "single points in HSE06, then DD-PBE0, with the search for lower states, in our DFT code, 9 runs (145 atoms): 28 to 49 s each on one H100.", "relaxations of the film with the guest taken out, in r²SCAN at the searches' cutoff, in our DFT code, 3 runs (144 atoms): 278 to 679 s each on 4 vCPUs (AMD EPYC, AMD EPYC 9755)."]}